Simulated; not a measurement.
{"formula": "KZnF3", "space_group": "Pm-3m", "property": "the bulk modulus, at the volume where the RPA's energy is least", "method": {"name": "the RPA on the bulk modulus, starting from the crystal as relaxed in r²SCAN", "program": "VASP 6.6.1; our DFT code", "by_quantity": ["bulk modulus: RPA"], "in_general": "Exact exchange plus correlation in the random-phase approximation (RPA), on r²SCAN's orbitals, at five volumes, without vibrations. The ground state's own method gives the curve's shape. Against measurements listed by Goldzak et al. (2022) and Levämäki et al. (2014), it missed on average by 2% for seven simple insulators, 4% for ten nonmagnetic transition metals and 7% for five soft metals. r²SCAN missed by 3, 8 and 6%. VASP gives the exchange and correlation energies, or our DFT code for a soft metal, and in a check the other repeats them. Our own scripts choose the cells, combine and extrapolate the runs, and fit the curve.", "caveats": ["The error is judged from the energies' scatter and their changes with the settings, and from the error of the volume, on which a modulus depends steeply. It leaves out the RPA's own error."]}, "notes": ["VASP calculated the energy by the RPA, with exact exchange, on r²SCAN's orbitals, at 10.85, 11.99, 13.25, 14.64 and 16.18 Å³ per atom.", "The error is judged from the energies' scatter and their changes with the settings, and from the error of the volume, on which a modulus depends steeply. It leaves out the RPA's own error. The calculations went as far as 64 k-points."], "values": {"bulk_modulus_by_the_RPA_in_GPa": 81}, "structure": {"cell": {"a": 4.046}, "sites": [["K", "1a", 0, 0, 0], ["Zn", "1b", 0.5, 0.5, 0.5], ["F", "3c", 0, 0.5, 0.5]], "relaxed_in": "r²SCAN", "starting_structure": "a measured one from the Crystallography Open Database"}, "notes_on_the_results": {"notes": ["Bulk modulus by the RPA: 81 ± 6 GPa, at zero pressure and without vibrations. That is at 13.29 Å³ per atom, where its energy is least.", "From the same cells r²SCAN gives 85 GPa, at its own 13.25 Å³ per atom. The two methods' own moduli differ by no more than the error, so this doesn't settle which is the larger.", "At those volumes the RPA's energy lies 167, 37, 0, 27 and 109 meV per atom above the lowest of them, and r²SCAN's figures are 167, 38, 0, 32 and 118.", "r²SCAN's curve is scaled and tilted to fit the RPA's energies, which scatter about it by 1.3 meV per atom. The symmetry is kept, so nothing here tests whether the crystal is stable."], "on_the_method": {"uncertainty_of_the_calculation": {"bulk modulus": "5.6 GPa"}}}, "run_times": {"this_calculation": ["Our DFT code, r²SCAN relaxation in a fixed cell, 5 runs (5 atoms, 9×9×9 k-mesh, 1 step): 3 to 6 s each on 4 vCPUs, summing to 24 s."]}}